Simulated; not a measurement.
{"formula": "Bi12SnO20", "space_group": "I23", "property": "point defect", "of": {"defect": "Al on Sn's site"}, "method": {"name": "HSE06 supercell at one k-point, with the atoms held where r²SCAN left them after a search in PBEsol, and corrected for its size", "program": "VASP 6.6.1, with our DFT code for the band gap and the permittivities, and pydefect 0.10.1 for the correction", "known_error": "Only two deep acceptors' levels were checked, which were 0.06 and 0.13 eV deeper than measured."}, "notes": ["This Al has no valence electron left to give once the defect's charge is −1, so at +1 the further holes are on the host's atoms, some of which may have formed a new bond. Only the nearest neighbours are listed, so longer bonds may be left out.", "In such a compound of Bi, HSE06's gap may be too wide as well as too narrow, and the levels' depths err with it.", "The remaining notes are on the crystal's structure and ground state.", "With spin–orbit coupling a gap in r²SCAN is usually too narrow, so it needn't be nearer the real one than the gap without."], "caution": "The crystal's structure or ground state is in some doubt; see the notes after the results.", "values": {"host_band_gap_eV": 3.52, "stable_charges": [1, -1], "transition_levels": [{"charges": "+1/-1", "above_valence_band_eV": 0.76, "below_conduction_band_eV": 2.75}]}, "structure": {"cell": {"a": 10.26}, "sites": [["Bi", "24f", 0.0153, 0.1767, 0.3198], ["Sn", "2a", 0, 0, 0], ["O", "8c", 0.1888, 0.1888, 0.1888], ["O", "8c", 0.3894, 0.3894, 0.3894], ["O", "24f", 0.0119, 0.3661, 0.7455]], "relaxed_in": "r²SCAN", "starting_structure": "a calculated one from the Materials Cloud three-dimensional crystals database, as copied in the data set Massive Atomic Diversity"}, "ground_state": {"method": "r²SCAN", "program": "our DFT code", "energy_above_hull_meV_per_atom": 16, "magnetic_order": "none"}, "notes_on_the_results": {"notes": ["Charges from +3 to −1 were calculated, in a supercell of 66 atoms whose images lie 10.3 Å apart. There, at one mean-value k-point, away from Γ, VASP relaxed 16 defect structures with PBEsol, and then, with r²SCAN, the best at each charge that the defect held. A relaxation stops, often at its first step in the second functional, once it is predicted to gain under 4 meV more in the first or 8 meV in the second, and that gain is counted. One that runs out of steps may have up to 50 meV left. The size correction (after Kumagai and Oba) uses a static permittivity of 39.", "VASP then ran HSE06 on four of the defect's structures and on the perfect cell, with the atoms held. Those are the states that were stable in r²SCAN or might become so, and the hybrid hasn't tested any other charge. The valence-band top is the perfect cell's highest level, moved by r²SCAN's step from its k-point to the true top, and the gap of 3.5 eV is HSE06's by our DFT code. These values leave out spin–orbit coupling, which narrows the ground state's gap by 0.28 eV.", "As the Fermi level rises through the gap, the defect's charge goes from +1 to −1. (+1/−1) lies 0.76 eV above the valence-band top and 2.75 eV below the conduction-band bottom. It takes more than one electron at once (negative U), and there the charge 0 lies 0.26 eV higher.", "Counting from the valence-band top, the study from r²SCAN's energies, in the same gap, has (+1/−1) at 0.59 eV.", "At a charge of −1, it has 4 O at 1.80 Å, where Sn had 4 O at 1.97 Å. At a charge of +1, it has 5 O at 1.78 to 1.94 Å, where Sn had 4 O at 1.97 Å, and lies 0.6 Å off the site, and 2 O atoms have moved 0.8 to 1.1 Å towards the defect's site.", "The remaining notes are on the crystal's structure and ground state.", "The ground state's band edges weren't searched for again with spin–orbit coupling, so its gap with that may be too wide.", "Without spin–orbit coupling, a wide gap in r²SCAN of an oxide of Bi is typically within about 10% of the measured edge of absorption."]}, "run_times": {"this_property": ["Our DFT code, r²SCAN single point (33 atoms, 5×5×5 k-mesh): 16 s on 16 vCPUs (AMD EPYC).", "Our DFT code, HSE06 single point with band energies (33 atoms, 3×3×3 k-mesh, bands at 1 k-point): 96 s on 16 vCPUs (AMD EPYC).", "Our DFT code, r²SCAN single point with band energies (33 atoms, 32 k-points, bands at 4 k-points): 24 s on 4 vCPUs (AMD EPYC).", "Our DFT code, r²SCAN DFPT Γ-point phonons, permittivity and Born charges with their ground state (33 atoms, 3×3×3 k-mesh, further k-points of its own for the field's response): 2.4 min on 16 vCPUs (AMD EPYC).", "pydefect, finite-size charge corrections, 25 runs: 2 to 4 s each on 4 vCPUs, summing to 64 s.", "Its runs, timed or not, include those on the perfect crystal, and the semilocal search for the defect's structures."]}}